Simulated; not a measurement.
{"formula": "Cu2MgSiTeSe3", "space_group": "Cm", "property": "point defect", "of": {"defect": "Al on Mg's site"}, "method": {"name": "HSE06 supercell at one k-point, with the atoms held where r²SCAN left them after a search in PBEsol, and corrected for its size", "program": "VASP 6.6.1, with our DFT code for the band gap and the permittivities, and pydefect 0.10.1 for the correction"}, "notes": ["Charges from +1 to −3 were calculated, in a supercell of 48 atoms whose images lie 10.7 Å apart. There, at one mean-value k-point, away from Γ, VASP relaxed 17 defect structures with PBEsol, and then, with r²SCAN, the best at each charge that the defect held. A relaxation stops, often at its first step in the second functional, once it is predicted to gain under 4 meV more in the first or 8 meV in the second, and that gain is counted. One that runs out of steps may have up to 50 meV left. The size correction (after Kumagai and Oba) uses a static permittivity of 9.5 to 10.0 by axis.", "Only the nearest neighbours are listed, so longer bonds may be left out.", "The remaining notes are on the crystal's structure and ground state.", "r²SCAN puts Cu's and Ag's filled d levels too high, so such a compound's gap is typically 0.6 to 1.1 eV too narrow, and can close."], "values": {"host_band_gap_eV": 1.78, "stable_charges": [1, 0], "transition_levels": [{"charges": "+1/0", "above_valence_band_eV": 1.55, "below_conduction_band_eV": 0.22}]}, "structure": {"cell": {"a": 8.221, "b": 8.182, "c": 6.846, "beta": 125.95}, "sites": [["Cu", "4b", 0, 0.2374, 0], ["Mg", "2a", 0.4959, 0, 0.4671], ["Si", "2a", 0.9797, 0, 0.4823], ["Te", "2a", 0.3571, 0, 0.7535], ["Se", "2a", 0.885, 0, 0.7397], ["Se", "4b", 0.3611, 0.2746, 0.2292]], "relaxed_in": "r²SCAN", "starting_structure": "a calculated one from the Open Quantum Materials Database"}, "ground_state": {"method": "r²SCAN", "program": "our DFT code", "energy_above_hull_meV_per_atom": 49, "magnetic_order": "none"}, "notes_on_the_results": {"notes": ["VASP then ran HSE06 on four of the defect's structures and on the perfect cell, with the atoms held. Those are the states that were stable in r²SCAN or might become so, and the hybrid hasn't tested any other charge. The valence-band top is the perfect cell's highest level, moved by r²SCAN's step from its k-point to the true top, and the gap of 1.8 eV is HSE06's by our DFT code. These values leave out spin–orbit coupling, which narrows the ground state's gap by 0.04 eV.", "As the Fermi level rises through the gap, the defect's charge goes from +1 to 0. (+1/0) lies 1.55 eV above the valence-band top and 0.22 eV below the conduction-band bottom. No negative state was found to be stable in the gap (though the crossing (0/−1) lies only 0.16 eV inside the conduction band).", "Counting from the valence-band top, the study from r²SCAN's energies, in the same gap, has (+1/0) at 1.51 eV.", "At a charge of +1, it has 3 Se at 2.46 to 2.49 Å and 1 Te at 2.66 Å, where Mg had 3 Se at 2.60 Å and 1 Te at 2.79 Å. At a charge of 0, with one unpaired electron and 51% of the atoms' spin on one Al, two Si and one Se, it has 3 Se at 2.45 to 2.49 Å and 1 Te at 2.69 Å, where Mg had 3 Se at 2.60 Å and 1 Te at 2.79 Å."], "on_the_method": {"known_error": "Twenty donors' levels were 0.13 eV from measured ones on average, but the eight deeper than 0.1 eV were 0.3 off and the worst 1.2."}}, "run_times": {"this_property": ["Our DFT code, r²SCAN single point (8 atoms, 60 k-points): 10 s on 4 vCPUs (AMD EPYC).", "Our DFT code, HSE06 single point with band energies (8 atoms, 75 k-points, bands at 4 k-points): 1.7 min on 16 vCPUs (AMD EPYC).", "Our DFT code, r²SCAN single point with band energies (8 atoms, 5×5×5 k-mesh, bands at 4 k-points): 16 s on 4 vCPUs (AMD EPYC).", "Our DFT code, r²SCAN DFPT Γ-point phonons, permittivity and Born charges with their ground state (8 atoms, 128 k-points, 432-point k-mesh for the density and further k-points of its own for the field's response): 2.3 min on 16 vCPUs (AMD EPYC).", "pydefect, finite-size charge corrections, 21 runs: 2 to 4 s each on 4 vCPUs, summing to 62 s.", "Its runs, timed or not, include those on the perfect crystal, and the semilocal search for the defect's structures."]}}